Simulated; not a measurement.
{"material": "amorphous SiO₂/largely crystalline HfO₂ with an oxide layer of 75% Al and 25% Sn", "family": "dipole layers between amorphous silica and largely crystalline hafnia", "design": {"dopant": "Sn", "codopant": "Al", "share": 75}, "added_cations_1e14_per_cm2": {"Al": 5.44, "Sn": 1.81}, "method": "Learned potentials made this structure. NEP89 quenched the two films, and PET-MAD relaxed them, and then, with every mass set to 25 u, melted the middle of the stack at 5000 K, held it at 3200 K for 4.5 ps, cooled it to 1400 K in 9 ps and then to 100 K, and relaxed it. r²SCAN at 500 eV (PAW, Γ point, dipole correction) then relaxed it for up to 12 steps, towards 0.12 eV/Å. Atoms tagged 0 stayed where the potentials put them, and those tagged 2 moved as one body. The undoped stacks' and crystalline oxides' values were calculated beforehand in the DFT code, with the same PAW files. A threshold shift is the vacuum step of a blank, which is the same stack with a layer of HfO₂, less this stack's.", "check_against_measurements": "This method missed its check: for six elements, differences between mean shifts were 0.32 V off, where 0.25 was allowed and predicting no change gives 0.44. That supports a large change's direction, and not its size. The other quantities are unchecked. Measured with Al alone, in other stacks: +40 mV for each 10¹⁴/cm² (Suarez-Segovia et al., IEEE Electron Device Letters), and +0.12 V for 0.56 nm of its oxide (Zheng et al., IEEE Transactions on Electron Devices, 2022). No measured shift was compared for Sn.", "limits": "There is no silicon channel, gate metal or fixed charge, and the layer was put at the interface by hand. The potentials have no explicit long-range electrostatics. PET-MAD's energies favour large dipoles more than r²SCAN's do, so it probably exaggerates differences between layers. The slab's free faces can set its gap. The melt's height is fixed by an assumed volume for each oxide, which the added thickness mostly repeats.", "note": "This is one small glass. Its step scatters from glass to glass by 0.6 to 1.2 V, depending on the layer, so only the mean of many is a prediction. A state's shares are as the DFT code divides it among the atoms, and another division would give other shares.", "zero_of_the_shifts": "The blank only adds HfO₂ to HfO₂, which should shift nothing, yet its vacuum step lies 0.26 ± 0.05 V from that of the stack with no layer, for an unknown cause. So the zero of these shifts is unsure by about that much, and those from the blank were mostly more negative than the measured ones. This layer's mean shift is negative from the blank and positive from the stack with no layer, so the calculation doesn't show which way it moves a threshold.", "threshold_shift_of_all_cells_V": {"mean": -0.05, "standard_error": 0.076, "cells": 117, "mean_from_the_stack_with_no_layer": 0.253}, "r2SCAN": {"vacuum_step_hafnia_less_silica_eV": -1.237, "slab_gap_eV": 3.742, "highest_filled_state_shares": {"Si": 0.0, "O": 0.95, "Hf": 0.03, "Al": 0.01, "Sn": 0.0}, "lowest_empty_state_shares": {"Si": 0.01, "O": 0.57, "Hf": 0.08, "Al": 0.05, "Sn": 0.29}, "threshold_shift_V": -0.558, "largest_force_left_eV_per_angstrom": 0.256, "dopants": {"Al": {"effective_coordination_number": 4.22, "oxygen_bond_angstrom": 1.806, "share_of_its_oxygens_on_Si": 0.11, "share_of_its_oxygens_on_Hf": 0.67}, "Sn": {"effective_coordination_number": 5.18, "oxygen_bond_angstrom": 2.059, "share_of_its_oxygens_on_Si": 0.0, "share_of_its_oxygens_on_Hf": 0.82}}, "Si_O_Si_bridges": 48, "oxygens_on_one_Si": 1, "O_O_bonds": 0}, "structure_from_the_learned_potentials": {"cell_angstrom": [10.5, 10.5, 29.0], "elements": "Si O O Si O O Si O O O O O O O O O O O Si Si O Si O O O O Si Si O O Si O O Si Si O Si O Si Si O O O O Si Si O O O O O O O Si Si O O O Si Si Si O O Si O O O Si O O O Si O O O O Hf O O O O Hf O O O O Hf O O O O O O Hf O Hf O O Hf O O O O Hf Hf Hf Hf Hf O Hf Hf Hf Hf O Hf Hf Hf O Hf O O O O Hf O Hf O O O O O O O O O O Hf O O Hf O Hf O O O Al O Sn O O Al O O Al Al O Al O O O Sn O O Al O", "tags": "001001101000110110010000100110111011001001111000011011011100100101110101111211211112112222121222212212221121211121221122111221112212122211222112111111111111111111111", "positions_angstrom": [[9.808, 4.388, 6.191], [6.827, 3.411, 7.985], [9.706, 6.64, 12.306], [0.954, 9.727, 6.639], [6.502, 7.398, 5.643], [4.879, 6.744, 10.08], [2.992, 4.501, 9.337], [2.878, 5.903, 8.547], [8.624, 7.538, 9.978], [0.759, 0.532, 5.653], [5.803, 4.938, 6.195], [9.678, 7.114, 7.647], [5.298, 5.566, 12.405], [6.09, 2.944, 12.385], [9.866, 4.404, 7.806], [3.011, 8.337, 9.402], [9.644, 1.185, 12.147], [4.779, 7.23, 7.48], [6.358, 0.833, 6.627], [8.631, 0.173, 11.348], [8.28, 4.0, 5.797], [10.03, 7.358, 6.084], [0.396, 3.266, 5.699], [7.738, 0.859, 7.526], [6.221, 4.48, 10.25], [0.888, 8.255, 5.958], [6.811, 3.658, 6.389], [9.674, 7.852, 11.198], [2.419, 9.874, 11.443], [4.859, 0.7, 7.343], [10.485, 4.02, 9.244], [3.089, 7.298, 11.867], [7.885, 0.966, 17.42], [3.263, 0.778, 7.777], [5.804, 3.354, 9.201], [3.245, 4.831, 10.923], [3.914, 7.117, 8.823], [10.159, 9.804, 7.661], [5.864, 1.578, 11.499], [6.037, 6.415, 6.838], [4.265, 3.652, 8.804], [10.279, 3.713, 12.588], [5.962, 1.916, 9.915], [1.58, 3.79, 9.115], [4.137, 6.124, 11.396], [0.844, 1.93, 6.504], [7.196, 6.24, 7.997], [6.655, 10.052, 5.646], [10.175, 5.834, 5.517], [1.703, 1.895, 11.52], [10.071, 5.161, 10.336], [2.39, 1.992, 7.067], [0.714, 8.053, 10.724], [2.895, 0.856, 11.01], [7.415, 8.677, 6.04], [9.045, 9.193, 11.858], [10.04, 2.723, 10.141], [3.114, 0.951, 9.399], [9.21, 0.554, 8.172], [8.287, 7.394, 8.415], [0.136, 2.328, 11.597], [6.299, 2.237, 5.782], [8.869, 8.301, 5.396], [2.295, 8.373, 10.878], [10.222, 1.77, 7.703], [7.93, 4.797, 12.024], [7.083, 0.522, 11.763], [6.385, 4.458, 11.847], [7.6, 8.695, 7.682], [8.927, 0.297, 9.753], [2.43, 9.941, 7.307], [9.484, 5.096, 11.865], [6.095, 7.941, 19.763], [6.914, 7.789, 15.556], [7.362, 6.114, 18.005], [6.332, 9.052, 23.593], [4.608, 1.983, 19.48], [4.534, 3.756, 18.267], [2.834, 9.055, 23.595], [3.149, 0.181, 19.932], [1.568, 8.272, 17.695], [7.362, 9.568, 16.446], [6.246, 0.666, 15.548], [4.578, 6.649, 21.591], [9.295, 5.422, 19.911], [8.624, 4.812, 14.524], [4.577, 2.651, 23.167], [9.83, 6.613, 23.552], [1.08, 9.374, 21.782], [2.83, 3.8, 23.604], [0.587, 4.285, 15.455], [6.328, 1.358, 23.538], [8.974, 4.418, 17.16], [2.831, 10.489, 22.061], [1.073, 1.404, 21.582], [6.332, 10.49, 22.065], [4.576, 1.399, 21.581], [3.744, 2.16, 15.617], [9.832, 10.493, 22.068], [9.832, 9.057, 23.6], [8.235, 8.941, 18.159], [4.581, 9.372, 21.776], [8.081, 1.402, 21.586], [4.582, 7.905, 23.171], [0.78, 1.517, 19.214], [8.068, 1.036, 19.411], [1.078, 2.651, 23.172], [2.513, 4.186, 18.367], [6.325, 3.8, 23.594], [1.508, 7.175, 19.357], [8.09, 7.24, 19.519], [8.068, 4.216, 18.968], [8.083, 7.906, 23.172], [4.232, 6.584, 17.566], [6.329, 5.24, 22.071], [2.829, 5.241, 22.077], [4.825, 6.376, 19.449], [9.856, 0.174, 19.978], [1.081, 7.908, 23.177], [9.828, 1.361, 23.542], [6.172, 0.186, 19.948], [9.604, 6.899, 16.448], [2.633, 2.664, 19.693], [9.83, 5.243, 22.078], [8.084, 6.652, 21.59], [4.89, 7.689, 16.062], [10.081, 7.854, 19.381], [2.901, 5.497, 19.927], [8.081, 4.126, 21.785], [8.084, 9.374, 21.779], [6.412, 5.242, 20.034], [2.831, 6.612, 23.548], [1.344, 2.712, 17.563], [2.826, 1.358, 23.533], [1.08, 4.127, 21.79], [6.334, 6.61, 23.542], [7.675, 5.75, 15.955], [3.382, 7.986, 19.647], [4.576, 4.123, 21.78], [8.079, 2.654, 23.172], [9.828, 3.802, 23.604], [4.657, 9.468, 19.209], [4.521, 0.786, 17.864], [1.076, 6.654, 21.594], [8.918, 2.048, 15.212], [7.379, 1.961, 16.052], [5.552, 5.669, 15.444], [10.192, 8.743, 17.4], [9.337, 9.772, 15.734], [2.872, 4.425, 16.292], [1.877, 2.936, 15.82], [4.329, 1.102, 11.76], [4.047, 9.401, 15.461], [9.792, 3.494, 14.571], [10.44, 5.35, 16.751], [0.878, 1.784, 14.934], [10.195, 0.871, 15.864], [5.618, 8.994, 17.43], [6.694, 3.524, 16.307], [6.742, 2.631, 19.382], [4.774, 3.942, 16.189], [9.505, 2.592, 19.257], [0.29, 0.357, 17.519], [4.484, 0.533, 16.037], [1.043, 5.587, 18.118]]}, "structure_after_r2SCAN": {"cell_angstrom": [10.5, 10.5, 29.0], "elements": "Si O O Si O O Si O O O O O O O O O O O Si Si O Si O O O O Si Si O O Si O O Si Si O Si O Si Si O O O O Si Si O O O O O O O Si Si O O O Si Si Si O O Si O O O Si O O O Si O O O O Hf O O O O Hf O O O O Hf O O O O O O Hf O Hf O O Hf O O O O Hf Hf Hf Hf Hf O Hf Hf Hf Hf O Hf Hf Hf O Hf O O O O Hf O Hf O O O O O O O O O O Hf O O Hf O Hf O O O Al O Sn O O Al O O Al Al O Al O O O Sn O O Al O", "tags": "001001101000110110010000100110111011001001111000011011011100100101110101111211211112112222121222212212221121211121221122111221112212122211222112111111111111111111111", "positions_angstrom": [[9.808, 4.388, 6.191], [6.827, 3.411, 7.985], [9.596, 6.787, 12.303], [0.954, 9.727, 6.639], [6.502, 7.398, 5.643], [4.891, 6.721, 10.065], [2.983, 4.501, 9.344], [2.878, 5.903, 8.547], [8.601, 7.607, 9.958], [0.759, 0.532, 5.653], [5.803, 4.938, 6.195], [9.678, 7.114, 7.647], [5.36, 5.561, 12.387], [6.087, 2.954, 12.353], [9.866, 4.404, 7.806], [3.018, 8.332, 9.401], [9.67, 1.245, 12.084], [4.779, 7.23, 7.48], [6.358, 0.833, 6.627], [8.645, 0.226, 11.331], [8.28, 4.0, 5.797], [10.03, 7.358, 6.084], [0.396, 3.266, 5.699], [7.738, 0.859, 7.526], [6.337, 4.489, 10.246], [0.888, 8.255, 5.958], [6.811, 3.658, 6.389], [9.658, 7.911, 11.164], [2.48, 9.811, 11.467], [4.859, 0.7, 7.343], [10.43, 4.129, 9.312], [3.092, 7.246, 11.841], [9.042, 1.306, 16.974], [3.263, 0.778, 7.777], [5.817, 3.38, 9.211], [3.297, 4.795, 10.926], [3.914, 7.117, 8.823], [10.159, 9.804, 7.661], [5.871, 1.583, 11.487], [6.037, 6.415, 6.838], [4.265, 3.652, 8.804], [10.711, 3.667, 12.355], [5.952, 1.936, 9.91], [1.538, 3.858, 9.167], [4.172, 6.094, 11.391], [0.844, 1.93, 6.504], [7.196, 6.24, 7.997], [6.655, 10.052, 5.646], [10.175, 5.834, 5.517], [1.726, 1.778, 11.351], [10.01, 5.189, 10.48], [2.39, 1.992, 7.067], [0.713, 8.054, 10.693], [2.952, 0.775, 10.985], [7.415, 8.677, 6.04], [9.076, 9.264, 11.838], [9.995, 2.733, 10.047], [3.189, 0.88, 9.387], [9.21, 0.554, 8.172], [8.287, 7.394, 8.415], [0.202, 2.302, 11.432], [6.299, 2.237, 5.782], [8.869, 8.301, 5.396], [2.297, 8.333, 10.873], [10.222, 1.77, 7.703], [8.011, 4.689, 12.217], [7.095, 0.539, 11.743], [6.482, 4.455, 11.846], [7.6, 8.695, 7.682], [8.921, 0.304, 9.737], [2.43, 9.941, 7.307], [9.59, 5.139, 12.18], [7.348, 8.375, 19.208], [8.142, 8.214, 15.014], [8.632, 6.533, 17.399], [7.606, 9.515, 23.071], [5.855, 2.427, 18.97], [5.786, 4.223, 17.78], [4.108, 9.518, 23.072], [4.433, 0.636, 19.415], [2.805, 8.684, 17.149], [8.595, 9.974, 15.926], [7.452, 1.072, 15.046], [5.853, 7.112, 21.068], [10.525, 5.837, 19.344], [9.835, 5.085, 13.928], [5.851, 3.115, 22.644], [11.104, 7.076, 23.029], [2.354, 9.837, 21.259], [4.104, 4.263, 23.082], [1.846, 4.749, 14.872], [7.602, 1.822, 23.015], [10.259, 4.868, 16.533], [4.105, 10.952, 21.539], [2.347, 1.867, 21.059], [7.606, 10.953, 21.542], [5.85, 1.862, 21.059], [4.935, 2.577, 15.157], [11.106, 10.956, 21.545], [11.106, 9.52, 23.077], [9.484, 9.28, 17.602], [5.856, 9.835, 21.253], [9.355, 1.866, 21.063], [5.856, 8.369, 22.649], [2.03, 1.972, 18.681], [9.316, 1.504, 18.936], [2.352, 3.114, 22.649], [3.758, 4.63, 17.846], [7.599, 4.263, 23.072], [2.766, 7.606, 18.828], [9.329, 7.637, 18.992], [9.32, 4.648, 18.359], [9.357, 8.369, 22.65], [5.49, 6.981, 17.037], [7.603, 5.703, 21.548], [4.103, 5.704, 21.555], [6.073, 6.806, 18.928], [11.116, 0.641, 19.456], [2.355, 8.371, 22.654], [11.103, 1.824, 23.02], [7.437, 0.636, 19.438], [10.865, 7.323, 15.828], [3.872, 3.11, 19.167], [11.105, 5.706, 21.556], [9.358, 7.115, 21.067], [6.111, 8.117, 15.543], [11.334, 8.266, 18.86], [4.148, 5.943, 19.402], [9.355, 4.589, 21.262], [9.359, 9.838, 21.257], [7.734, 5.748, 19.486], [4.105, 7.076, 23.025], [2.574, 3.172, 17.029], [4.1, 1.821, 23.01], [2.354, 4.59, 21.267], [7.608, 7.073, 23.02], [8.939, 6.248, 15.402], [4.64, 8.428, 19.093], [5.85, 4.586, 21.257], [9.353, 3.117, 22.649], [11.102, 4.266, 23.081], [5.93, 9.912, 18.694], [5.785, 1.218, 17.359], [2.351, 7.117, 21.071], [10.111, 2.408, 14.901], [8.548, 2.341, 15.639], [6.844, 6.079, 14.932], [11.434, 9.148, 16.881], [10.595, 10.167, 15.238], [4.127, 4.873, 15.773], [3.137, 3.385, 15.294], [4.357, 1.065, 11.759], [5.248, 9.822, 14.967], [11.072, 3.726, 14.196], [11.729, 5.802, 16.177], [2.007, 2.283, 14.456], [11.418, 1.26, 15.414], [6.861, 9.405, 16.896], [7.924, 3.928, 15.89], [7.992, 3.094, 18.861], [6.022, 4.388, 15.708], [10.739, 3.04, 18.674], [1.564, 0.765, 17.02], [5.698, 0.952, 15.547], [2.292, 6.028, 17.571]]}, "run_times": ["melt and quench of 2 cells with the learned potential PET-MAD, 64 runs (165 atoms): 2,051 to 6,573 s each on 4 vCPUs (AMD EPYC, Intel Xeon).", "r²SCAN relaxation, 127 runs (165 atoms): 98 to 1,062 s each on 16 vCPUs (AMD EPYC, Intel Xeon).", "HSE06 single point, 3 runs (165 atoms): 389 to 684 s each on 16 vCPUs (AMD EPYC)."]}